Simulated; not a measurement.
{"formula": "PbCd2F6", "space_group": "C2/m", "property": "spin–orbit splittings at the band edges", "method": {"name": "r²SCAN with spin–orbit coupling", "program": "dft", "known_error": "In our tests on 11 semiconductors with no atom heavier than tellurium, r²SCAN's split-off energies were typically 5% under the measured ones (in Carrier and Wei, arXiv:cond-mat/0403409), while its gaps are usually too narrow, and its spin splittings have had only one test against measurement (Sakano et al., arXiv:1205.3005)."}, "notes": ["The bands, and so the gap, were made self-consistent with spin–orbit coupling, with no atom moved.", "The crystal has an inversion, which with time reversal keeps every level twofold, so no band's spins are split.", "Coordinates of k are in the reciprocal axes of the conventional cell.", "The remaining notes are on the crystal's structure and ground state.", "Without spin–orbit coupling, the gap in r²SCAN of a halide of Tl or Pb is typically about 10% too narrow."], "structure": {"cell": {"a": 11.454, "b": 4.214, "c": 7.635, "beta": 121.12}, "sites": [["Pb", "2a", 0, 0, 0], ["Cd", "4i", 0.1774, 0, 0.6128], ["F", "4i", 0.0166, 0, 0.6901], ["F", "4i", 0.2569, 0, 0.3849], ["F", "4i", 0.359, 0, 0.9157]], "relaxed_in": "r²SCAN", "starting_structure": "a calculated one from the Alexandria database"}, "values": {"r²SCAN_gap_without_the_coupling_eV": 3.57, "r²SCAN_gap_with_the_coupling_eV": 3.48, "valence_top_at": "near k = (0.85, 0.49, −0.49)", "conduction_bottom_at": "zone-boundary point k = (0, 0, 0.5)", "valence_spin_splitting_meV": 0, "valence_spin_splitting_coefficient_α_eV_Å": 0, "conduction_spin_splitting_meV": 0, "conduction_spin_splitting_coefficient_α_eV_Å": 0}, "ground_state": {"method": "r²SCAN", "program": "dft", "energy_above_hull_meV_per_atom": 66, "magnetic_order": "none"}, "notes_on_the_results": {"notes": ["Without the coupling, neither edge is a threefold level that lies clear of the other bands, so no split-off energy is given."]}, "run_times": {"this_property": ["r²SCAN+SOC single point with band energies (9 atoms, 60 k-points, with a search for the band edges over many further k-points): 10 s on 16 vCPUs (Intel Xeon)."]}}